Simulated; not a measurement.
{"formula": "AuSn", "space_group": "P6_3/mmc", "property": "barrier to an atom's migration", "of": {"atom": "Au", "mechanism": "interstitial", "path": "the easiest"}, "method": {"name": "r²SCAN in a supercell, on paths from nudged elastic bands in the learned potential PET-MAD", "program": "The DFT code, with UPET 0.3.1 and ASE 3.30 for the paths"}, "notes": ["The barrier is the least energy, above the lowest form of one isolated interstitial, at which the hops that were found join into an endless path. The energy to make the interstitial, its binding to other defects, and zero-point motion are left out.", "The supercell has 48 atoms and repeats every 10.4 Å, with the crystal's lattice held. The interstitial is neutral, since the crystal is a metal.", "The potential's own values, the hops' lengths and the size corrections come from structures that the learned potential PET-MAD relaxed and DFT didn't. The potential was trained on r²SCAN.", "Each energy has its own size correction, for the strain between the defect and its periodic copies, which the potential finds in a cell of 288 atoms.", "Fixed settings of the search for hops, unless a run says otherwise: BFGS relaxes the defect's forms to 0.015 eV/Å or for 150 steps, whichever comes first. A band starts with 5 to 9 images between its ends, and has springs of 1 eV/Å² and the improved tangent. FIRE moves it to 0.3 eV/Å or for 25 steps, and then, with its top image climbing and looser limits for the others, to 0.04 eV/Å or for 80 steps. A band that passes a resting place is split there. A top image that hasn't settled is then moved on its own, by BFGS. A hop is given up if its ends relax to other places, if over 0.12 eV/Å is left on its top image, or if an atom jumps over 2.2 Å between images. In a larger cell BFGS relaxes each form and saddle to 0.01 eV/Å or for 110 steps, with a saddle kept from moving along its band. Any band still running 120 minutes into the search is stopped, and so is any relaxation at 180 minutes.", "Fixed settings of DFT's correction of a hop: it takes up to 10 quasi-Newton steps, which start from the potential's force constants and move no atom over 0.2 Å. They end once the next is predicted to change the energy by under 0.02 eV, or 0.06 after the last that is allowed, and that change is added. A saddle whose first forces reach 0.15 eV/Å (rms) is also tested by a step off it.", "The values leave out spin–orbit coupling."], "caution": "Some of these results are doubtful; see the notes after them.", "values": {"barrier_eV": 0.4, "path_crosses_the_crystal": "in all three directions", "hops_calculated_in_DFT": [{"between": "two like interstitial sites", "atoms_move_by_Å": [2.77, 2.77], "saddle_above_the_lowest_form_eV": 0.4}, {"between": "two like interstitial sites", "atoms_move_by_Å": [2.77, 2.77], "saddle_above_the_lowest_form_eV": 0.62}], "neighbours_of_the_atom_that_moves_farthest": {"at_the_limiting_saddle": "3 Sn at 2.60 to 2.68 Å and 4 Au at 2.79 to 3.23 Å", "nearest_other_atom_there": "Au at 3.44 Å", "nearest_Sn_there_had_they_not_moved": "2.08 to 2.48 Å"}, "size_correction_in_the_barrier_eV": -0.09, "by_the_learned_potential_alone": {"barrier_eV": 0.46, "energies_along_the_limiting_hop_without_size_correction_eV": [0.0, 0.18, 0.43, 0.55, 0.42, 0.17, 0.0], "limiting_hop_bows_by_Å": 0.2}}, "structure": {"cell": {"a": 4.355, "c": 5.602}, "sites": [["Au", "2a", 0, 0, 0], ["Sn", "2c", "1/3", "2/3", 0.25]], "relaxed_in": "r²SCAN", "starting_structure": "a measured one from the Crystallography Open Database"}, "ground_state": {"method": "r²SCAN", "program": "dft", "energy_above_hull_meV_per_atom": 0, "magnetic_order": "none"}, "notes_on_the_results": {"notes": ["As the potential relaxes it, without DFT, the interstitial is at (0.67, 0.33, 0.21), with 5 Sn at 2.74 to 3.06 Å and 6 Au at 2.93 to 3.05 Å.", "For the interstitial, DFT's energy is that of a structure which the potential relaxed and DFT didn't, since DFT's forces on it were already small. As the potential relaxes it, the interstitial has equivalent places 0.5 Å apart, which the search counts as one. No saddle was sought for the step between them, so if the path needs that step, the barrier may be higher.", "On the potential's interstitial and saddle, r²SCAN found forces of 0.05 eV/Å (rms). Relaxing the saddle in r²SCAN moved atoms by up to 0.07 Å. That took 1 step for the saddle.", "In the supercell the potential has 0.55 eV for the saddle that limits its own easiest path, and on the same structures, with no atom moved, a second potential, PET-OMat, has 0.75 eV.", "The search follows a limited number of forms and hops, and can miss a lower path. Of 5 candidate hops, 4 were followed to a saddle."]}, "run_times": {"this_property": ["The learned potential PET-MAD, relaxations and nudged elastic bands for an interstitial's hops (49 atoms, at least 4 paths, minima and saddles relaxed again with 289 atoms): 2.2 min on 16 vCPUs (Intel Xeon).", "The learned potential PET-MAD, finite-difference Hessian to precondition DFT's steps, 3 runs (49 atoms): 46 to 53 s each on 4 vCPUs (AMD EPYC), summing to 2.5 min.", "r²SCAN single point, 5 runs (49 atoms, 54 k-points): 2.8 to 7.2 min each on 16 vCPUs, summing to 26 min.", "Together these used 7.7 vCPU-hours."]}}